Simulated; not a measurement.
{"formula": "ScSe", "space_group": "Fm-3m", "property": "lattice thermal conductivity", "of": {"temperature_K": 300}, "method": {"name": "the phonons' Boltzmann equation with three-phonon, four-phonon and isotope scattering but none by electrons, and wave-like tunnelling between branches, on forces from r²SCAN", "program": "The DFT code, phono3py 4.13 and FourPhonon 1.3, with our own scripts for the force constants", "known_error": "In our test on six metals, against the lattice's part in published calculations that have the electrons' scattering, three came within 15% and three were about 2 to 4 times too high, and four carbides and nitrides that we checked for their high values were 4 to 9 times too high."}, "notes": ["The conductivity is a mean over directions, for the perfect lattice as it is at 0 K, whether or not that survives to this temperature.", "The force constants were fitted to the forces in 72 randomly displaced supercells, without the long-range forces of Born charges, which need a gap.", "In r²SCAN the crystal has no gap, or one of under 0.1 eV. Heat that electrons carry, which is most of a good metal's, is left out, and so is their scattering of phonons. In our test, InAs, InSb and black phosphorus, whose calculated gaps are under 0.1 eV, came within 13% of their measured conductivities. Cu, TiC and θ-TaN came within 15% of the lattice's part in published calculations that have that scattering, but W was 4 times as high. Al was about 2 to 3.5 times as high as published even without it. TiN, HfN, TaC and NbC, which were checked for their high values, were 4 to 9 times as high as published lattice parts.", "The strongest bonds set the cubic forces' share, which says little of a loosely held atom.", "The carriers' medians are weighted by the heat that each mode carries, and that of the free path needn't be the product of the other two. These medians follow whichever modes still carry the heat, so more scattering can raise them.", "Branches are counted from the lowest at each wavevector.", "The phonons' mesh has 9,261 wavevectors, and a listed mode's share of the heat is that of all its equivalent wavevectors together. The modes nearest Γ also stand for the longer waves that the mesh misses, so their shares, and those of the lowest frequencies, depend on the mesh. The four-phonon rates are sampled at random, so the lifetime and share of a mode that is scattered mostly that way can be far off.", "Tunnelling between branches is in the conductivity, and is left out of the shares of the heat and of the medians. Tunnelling isn't calculated again for any figure in grains, with one isotope or without four-phonon scattering.", "The grains' walls are taken to scatter every phonon.", "The heat capacity and the diffusivity too are the vibrations' alone.", "The supercells' electrons are smeared by 0.2 eV, which weakens any anomaly that comes from the Fermi surface.", "Wavevectors q are in the reciprocal axes of the conventional cell.", "The remaining notes are on the crystal's structure and ground state.", "A real form can lie above another if it is made at high pressure or temperature. DFT can also misrank two forms, as r²SCAN puts rutile above anatase, and hcp Co above bcc."], "caution": "The crystal's structure or ground state is in some doubt; see the notes after the results.", "values": {"conductivity_W_per_m_K": 11, "isotopically_pure_conductivity_W_per_m_K": 11, "conductivity_in_100_nm_grains_W_per_m_K": 8.4, "lattice_thermal_diffusivity_mm2_per_s": 5.8, "isochoric_heat_capacity_MJ_per_m3_K": 1.93, "heat_carriers": {"median_free_path_nm": 17, "median_speed_km_per_s": 3.0, "median_lifetime_ps": 4.5, "percent_of_heat_capacity_that_carries_half_the_heat": 6.1}, "frequency_below_which_heat_is_carried_cm-1": {"50%": 84, "90%": 195}, "percent_of_heat_by_frequency_cm-1": {"0 to 25": 11, "25 to 50": 13, "50 to 75": 18, "75 to 100": 22, "100 to 125": 12, "125 to 150": 7, "150 to 175": 1, "175 to 200": 7, "200 to 225": 7, "over 225": 1}, "percent_of_heat_by_branch": {"1": 30, "2": 26, "3": 27, "4": 9, "5": 6, "6": 2}, "modes_that_carry_the_most_heat": [{"branch": 3, "at": "q = (1/21, 1/21, 1/21)", "equivalent_wavevectors": 8, "frequency_cm-1": 23, "speed_km_per_s": 4.7, "lifetime_ps": 130, "percent_of_heat": 4.0}, {"branch": 1, "at": "q = (2/21, 0, 0)", "equivalent_wavevectors": 6, "frequency_cm-1": 14, "speed_km_per_s": 2.3, "lifetime_ps": 360, "percent_of_heat": 2.0}, {"branch": 2, "at": "q = (2/21, 0, 0)", "equivalent_wavevectors": 6, "frequency_cm-1": 14, "speed_km_per_s": 2.3, "lifetime_ps": 360, "percent_of_heat": 2.0}, {"branch": 1, "at": "q = (2/21, 2/21, 0)", "equivalent_wavevectors": 12, "frequency_cm-1": 19, "speed_km_per_s": 2.3, "lifetime_ps": 200, "percent_of_heat": 1.8}, {"branch": 1, "at": "q = (4/21, 2/21, 0)", "equivalent_wavevectors": 24, "frequency_cm-1": 30, "speed_km_per_s": 2.2, "lifetime_ps": 100, "percent_of_heat": 1.4}, {"branch": 3, "at": "q = (2/21, 2/21, 2/21)", "equivalent_wavevectors": 8, "frequency_cm-1": 47, "speed_km_per_s": 4.8, "lifetime_ps": 44, "percent_of_heat": 1.0}, {"branch": 1, "at": "q = (5/21, 1/7, 1/21)", "equivalent_wavevectors": 48, "frequency_cm-1": 42, "speed_km_per_s": 3.1, "lifetime_ps": 19, "percent_of_heat": 1.0}, {"branch": 2, "at": "q = (1/7, 1/21, 1/21)", "equivalent_wavevectors": 24, "frequency_cm-1": 29, "speed_km_per_s": 3.8, "lifetime_ps": 21, "percent_of_heat": 0.9}], "heat_capacity_weighted_anharmonic_linewidth_percent_of_frequency": 2.7, "cubic_forces_at_classical_thermal_displacements_percent_of_harmonic": 20, "four_phonon_percent_of_heat_carrying_phonons_scattering": 18, "tunnelling_percent_of_conductivity": 3}, "structure": {"cell": {"a": 5.46}, "sites": [["Sc", "4a", 0, 0, 0], ["Se", "4b", 0.5, 0.5, 0.5]], "relaxed_in": "r²SCAN", "starting_structure": "a measured one from the Crystallography Open Database"}, "ground_state": {"method": "r²SCAN", "program": "dft", "energy_above_hull_meV_per_atom": 33, "magnetic_order": "none"}, "notes_on_the_results": {"notes": ["The conductivity would be 28% higher without four-phonon scattering, and 10% lower in the relaxation-time approximation.", "Our own correction for the longest sound waves, which phono3py's mesh samples poorly, gives 4% of the conductivity.", "A separate calculation of its harmonic spectrum, by frozen waves, found no imaginary mode at its own wavevectors.", "The remaining notes are on the crystal's structure and ground state.", "The crystal lies 33 meV per atom above another structure of this formula, one built by analogy with a form of ScTe, in space group P6_3/mmc."]}, "run_times": {"this_property": ["Drawing of randomly displaced supercells: 1 s on 4 vCPUs (AMD EPYC).", "r²SCAN single point, 72 runs: from 9 s (18 atoms, 63 k-points) to 42 s (30 atoms, 75 k-points) on 16 vCPUs (AMD EPYC), summing to 21 min.", "r²SCAN single point, 4 runs: from 19 s (16 atoms, 56 k-points) to 25 s (18 atoms, 45 k-points) on 4 vCPUs (AMD EPYC), summing to 87 s.", "phono3py and FourPhonon, phonon Boltzmann transport with three-phonon scattering and randomly sampled four-phonon processes, after a fit of force constants to given forces (2 atoms, 9,261 three-phonon q-points): 1.8 min on 16 vCPUs (AMD EPYC).", "Together these used 6.2 vCPU-hours."]}}